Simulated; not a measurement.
{"formula": "GeSi3", "space_group": "P-4m2", "property": "a dopant's or impurity's charge states, levels and formation energy", "of": {"defect": "Ni on Ge's site"}, "series": ["Guests on Ge's site in GeSi3 (P-4m2)", "Ni on Ge's site in different crystals"], "results": {"r²SCAN": {"method": {"name": "r²SCAN supercell at one k-point, searched from several starting structures in PBEsol, corrected for its size, and set against HSE06's band edges, with the energies of the states that are stable or nearly so from a larger supercell of 96 atoms at four k-points", "program": "VASP 6.6.1 for the supercells and the alignment of the band edges, and our DFT code for the host's permittivities, gap in HSE06 and competing phases, with our own scripts for the search, the relaxations and the size correction", "known_error": "As it's run here, against 45 measured levels of 3d metals on a site (19 in Si or Ge), this method was 0.21 eV off on average, or 17% of the gap (101% at worst), and mostly too high, where guessing mid-gap is 24% off. Any that it didn't find in the gap (8) count as at its edge. That missed our pass mark, since it often mistook the change from one guest to another. As it's run here, 30 levels of 3d metals were 0.19 eV from measured ones on average, or 22% of their mean depth, and mostly too high. Any that it didn't find in the gap (1) count as at its edge. For impurities of all sorts it missed our pass mark in Ge, since it lacked over a fifth of the levels and it often mistook the change from one guest to another: 29 levels were 24% of the gap off on average, and mostly too high. The tests of the method as it's run here weren't blind: the calculation, and our rules for which values count, were refined after results on those cases had been seen, though nothing was fitted to them. With earlier builds and no larger supercell, a blind test passed our mark on 28 levels of Ti to Cu, nearly all in tetrahedral semiconductors, whose depths were 0.18 eV from measured ones on average (21% of the mean depth), though both in gaps of over 3.5 eV were 0.8 eV too high. Formation energies were checked only for 8 interstitial 3d metals in Si, and were 0.43 eV (16%) from measured ones on average, and mostly too low.", "formation_energies": "They are VASP's, all raised by 0.04 eV, which is our DFT code's difference from it on single points at a charge of 0, each with its own elements. That is because VASP's PAW files here are lighter."}, "values": {"host_band_gap_in_HSE06_eV": 0.92, "stable_charges": [1, 0, -1], "transition_levels": [{"charges": "+1/0", "above_valence_band_eV": 0.12, "below_conduction_band_eV": 0.8}, {"charges": "0/-1", "below_conduction_band_eV": 0.25}], "formation_energy_with_fermi_level_at_valence_band_top_eV": {"+1": 2.5, "0": 2.63, "-1": 3.3, "-2": 4.35, "-3": 6.04}, "formation_energy_with_fermi_level_in_mid_gap_eV": 2.63, "growth_for_these_energies": {"favours_the_defect": "most", "chemical_potentials_from_elements_at_0_K_eV": {"Ni": -1.05, "Ge": 0.0}, "in_equilibrium_with": ["the phases into which the crystal would decompose, in its place", "elemental Ge", "elemental Si", "solid NiSi₂ from the Materials Project"]}, "unpaired_electrons": {"+1": 1, "0": null, "-1": 1}, "capture_of_a_carrier": {"check_of_the_relaxation_energy": {"method": "r²SCAN in VASP, on its own structures, corrected for each cell's size", "in_the_first_supercell_at_one_k_point_eV": 0.12, "in_96_atoms_with_four_k_points_eV": 0.1}, "charge_before": -1, "captures": "hole", "relaxation_energy_eV": 0.12, "mean_phonon_energy_meV": 31, "huang_rhys_factor": 4.0, "emission_width_at_300_K_eV": 0.2}}, "bader_charges": {"method": "Bader's partition of r²SCAN's density in our DFT code, on VASP's structures and spins, in units of e. They are usually much smaller than formal charges.", "doubt": "For this defect, or for many in silicon, our DFT code warned of the partition, or left some electrons in basins without a nucleus. So all these charges may be far off.", "by_the_cell's_charge": {"+1": {"guest": -0.6, "atom_that_it_replaces": -0.38, "nearest_neighbours": [{"element": "Si", "count": 4, "mean_charge": 0.23}]}, "0": {"guest": -0.63, "atom_that_it_replaces": -0.38, "nearest_neighbours": [{"element": "Si", "count": 4, "mean_charge": 0.25}]}, "−1": {"guest": -0.65, "atom_that_it_replaces": -0.38, "nearest_neighbours": [{"element": "Si", "count": 4}]}}}, "second_code": {"method": "Our DFT code repeated the stable states in r²SCAN as single points on VASP's structures and spins, with its own PAW files and its own energies of the elements. It then searched each for a lower electronic state, with the spin free and the atoms held. The structures, the band edges, any change in a larger supercell and any hydrogen-like estimate are taken from the first calculation, so those aren't checked.", "levels_above_valence_band": {"(+1/0)": {"VASP_eV": 0.12, "dft_eV": 0.13, "difference_as_percent_of_the_gap": 0.6}, "(0/−1)": {"difference_as_percent_of_the_gap": -1.4}}, "formation_energy_from_the_elements_in_mid_gap": {"VASP_eV": 1.54, "dft_eV": 1.58, "difference_as_percent": 2.3}, "search_by_charge": {"+1": "It found no state more than 0.05 eV lower.", "0": "It found no state more than 0.05 eV lower.", "−1": "It found no state more than 0.05 eV lower."}}, "g0w0": {"method": "Our DFT code ran G₀W₀ from r²SCAN, without spin–orbit coupling, on the host's own cell, with a k-mesh of 4×4×3, and on the defect's closed shells, with the supercell's 48 sites and one k-point. A closed shell's quasiparticle gives the level with the atoms held, and our own code corrects that for the cell's size, taking its charge as a point. VASP's energy of the relaxation that follows is added where an electron leaves, and subtracted where one arrives. A level that takes several electrons at once is the mean of its steps. These levels weren't converged in the cell's size or checked against measurements, and a d or f level can depend strongly on the functional from which G₀W₀ starts.", "host's_gap_eV": 1.05, "levels": {"(+1/0)": {"r²SCAN's_level_as_percent_of_HSE06's_gap": 13, "G₀W₀'s_level_above_its_valence_band_eV": 0.16, "as_percent_of_its_gap": 15, "steps": [{"from_charge": 0, "to_charge": 1, "G₀W₀'s_level_with_the_atoms_held_eV": 0.0, "r²SCAN's_relaxation_energy_eV": 0.1, "change_in_a_larger_supercell_eV": 0.06}]}, "(0/−1)": {"r²SCAN's_level_as_percent_of_HSE06's_gap": 73, "as_percent_of_its_gap": 70, "steps": [{"from_charge": 0, "to_charge": -1, "G₀W₀'s_level_with_the_atoms_held_eV": 0.86, "r²SCAN's_relaxation_energy_eV": 0.14, "change_in_a_larger_supercell_eV": 0.02}]}}}}, "HSE06": {"method": {"name": "HSE06 supercell at one k-point, with the atoms relaxed from where r²SCAN left them after a search in PBEsol, and also from where the other hybrid did, and corrected for its size, with r²SCAN's changes of energy in a larger supercell of 96 atoms at four k-points", "program": "Our DFT code, after the semilocal runs in VASP 6.6.1, with our own scripts for the search, the relaxations and the size correction", "known_error": "As it's run here, against 45 measured levels of 3d metals on a site (19 in Si or Ge), this method was 0.18 eV off on average, or 16% of the gap (101% at worst), where guessing mid-gap is 24% off. Any that it didn't find in the gap (7) count as at its edge. That missed our pass mark, since it often mistook the change from one guest to another. As it's run here, 30 levels of 3d metals were 0.18 eV from measured ones on average, or 21% of their mean depth. Any that it didn't find in the gap (5) count as at its edge. For impurities of all sorts it missed our pass mark in Ge, since it lacked over a fifth of the levels and it often mistook the change from one guest to another: 30 levels were 24% of the gap off on average, and mostly too high. The tests of the method as it's run here weren't blind: the calculation, and our rules for which values count, were refined after results on those cases had been seen, though nothing was fitted to them."}, "values": {"host_band_gap_eV": 0.91, "stable_charges": [0, -1], "transition_levels": [{"charges": "0/-1", "below_conduction_band_eV": 0.3}], "capture_of_a_carrier": {"check_of_the_relaxation_energy": {"method": "r²SCAN in VASP, on its own structures, corrected for each cell's size", "in_the_first_supercell_at_one_k_point_eV": 0.12, "in_96_atoms_with_four_k_points_eV": 0.1}, "charge_before": -1, "captures": "hole", "relaxation_energy_eV": 0.16, "mean_phonon_energy_meV": 31, "huang_rhys_factor": 5.2, "emission_width_at_300_K_eV": 0.22}}}, "DD-RSH-CAM": {"method": {"name": "DD-RSH-CAM supercell at one k-point, with the atoms relaxed from where r²SCAN left them after a search in PBEsol, and also from where the other hybrid did, and corrected for its size, with r²SCAN's changes of energy in a larger supercell of 96 atoms at four k-points", "program": "Our DFT code, after the semilocal runs in VASP 6.6.1, with our own scripts for the search, the relaxations and the size correction", "known_error": "As it's run here, against 42 measured levels of 3d metals on a site (19 in Si or Ge), this method was 0.23 eV off on average, or 19% of the gap (89% at worst), where guessing mid-gap is 24% off. Any that it didn't find in the gap (7) count as at its edge. That missed our pass mark, since it often mistook the change from one guest to another. It gave no value for 3 more. As it's run here, 27 levels of 3d metals were 0.44 eV from measured ones on average, or 51% of their mean depth. We count that as a miss. Any that it didn't find in the gap (7) count as at its edge. It gave no value for 3 more, which may be the harder ones. For impurities of all sorts it missed our pass mark in Ge, since it lacked over a fifth of the levels and it often mistook the change from one guest to another: 30 levels were 23% of the gap off on average, and mostly too high. The tests of the method as it's run here weren't blind: the calculation, and our rules for which values count, were refined after results on those cases had been seen, though nothing was fitted to them."}, "values": {"host_band_gap_eV": 0.86, "stable_charges": null, "transition_levels": [{"charges": "+1/0", "above_valence_band_eV": null, "below_conduction_band_eV": null}, {"charges": "0/-1"}], "capture_of_a_carrier": {"charge_before": 0, "captures": "electron", "relaxation_energy_eV": 0.14, "mean_phonon_energy_meV": 30, "huang_rhys_factor": 4.8, "emission_width_at_300_K_eV": 0.21}}}}, "formation_energy_from_the_elements_in_mid_gap": {"about": "The guest comes from its element at 0 K, and any atom that it replaces returns to its own, so no compound limits their chemical potentials. The Fermi level is in the middle of HSE06's gap, and each method has its own lowest charge there. The elements have r²SCAN's structures and magnetic orders in each method, but for weak moments and moves worth under 0.05 eV, and any change that r²SCAN found in a larger supercell is added in each. Unless it's noted otherwise, the r²SCAN and rev-vdW-DF2 values are VASP's, shifted by our DFT code's difference from it on single points in r²SCAN. The HSE06 value comes from the same code and supercells as its levels, with no dispersion forces. The rev-vdW-DF2 value comes from single points in VASP on r²SCAN's structures and spins, at each charge within 0.5 eV of the lowest in r²SCAN. HSE06's and rev-vdW-DF2's formation energies haven't been checked against measurements. HSE06's value rests on elemental Ni, and a hybrid is poorly suited to a magnetic metal.", "r²SCAN": {"program": "VASP, shifted towards our DFT code", "charge": 0, "energy_eV": 1.58}, "HSE06": {"program": "our DFT code", "charge": 0, "energy_eV": 1.76, "by_charge_with_fermi_level_at_valence_band_top_eV": {"0": 1.76}}, "rev-vdW-DF2": {"program": "VASP, shifted towards our DFT code", "charge": 0, "energy_eV": 1.15}}, "explaining_quantities": {"about": "These are for the first supercell, and the charges that came out stable, except those whose energy is only an estimate. Each functional relaxes from the last one's structure, and stops once it's predicted to gain under 8 meV more (16 in r²SCAN, after its first step), so distances may be a few hundredths of an Å off its own minimum, or still the last one's. One k-point can split bonds that should be equal, by as much as 6% for a soft centre in a narrow gap, and so a splitting of that size doesn't show a real distortion. A guest's move off its site may be false too. Orbitals are Kohn–Sham ones at the supercell's one k-point, which misses the band edges, and count from that functional's own valence-band top with no correction for the cell's charge, so they aren't transition levels. The nearest atoms needn't all be bonded.", "host_band_edges_on_r²SCAN's_structure_with_the_mean_potentials_aligned": {"r²SCAN": {"valence_band_top_eV": 0.0, "conduction_band_bottom_eV": 0.57}, "HSE06": {"valence_band_top_eV": -0.23, "conduction_band_bottom_eV": 0.69}}, "host_static_permittivity_in_r²SCAN_principal_values": [12.4, 12.4, 12.4], "r²SCAN": {"moments_and_shares": "within VASP's atomic spheres", "nearest_atoms_of_the_replaced_atom_Å": {"Si": [2.39, 2.39, 2.4, 2.4]}, "by_charge": {"+1": {"nearest_atoms_Å": {"Si": [2.25, 2.25, 2.28, 2.28]}, "guest_off_its_site_Å": 0.07, "largest_move_of_a_host_atom_Å": 0.25, "the_cell's_moment_μB": 1, "moment_on_the_guest_μB": 0.27, "highest_filled_orbital": {"eV": -0.24, "percent_on_the_guest": 27}, "lowest_empty_orbital": {"eV": 0.06, "percent_on_the_guest": 39}}, "0": {"is_settled": false, "nearest_atoms_Å": {"Si": [2.23, 2.24, 2.26, 2.26]}, "guest_off_its_site_Å": 0.06, "largest_move_of_a_host_atom_Å": 0.29, "the_cell's_moment_μB": 0, "highest_filled_orbital": {"eV": -0.15, "percent_on_the_guest": 35}, "lowest_empty_orbital": {"eV": 0.44, "percent_on_the_guest": 39}}, "-1": {"nearest_atoms_Å": {"Si": [2.22, 2.22, 2.22, 2.23]}, "guest_off_its_site_Å": 0.03, "largest_move_of_a_host_atom_Å": 0.25, "the_cell's_moment_μB": 1, "moment_on_the_guest_μB": 0.29, "highest_filled_orbital": {"eV": 0.19, "percent_on_the_guest": 37}, "lowest_empty_orbital": {"percent_on_the_guest": 44}}}}, "HSE06": {"moments_and_shares": "Hirshfeld's and Voronoi's, in our DFT code", "nearest_atoms_of_the_replaced_atom_Å": {"Si": [2.39, 2.39, 2.4, 2.4]}, "by_charge": {"0": {"nearest_atoms_Å": {"Si": [2.24, 2.25, 2.27, 2.27]}, "guest_off_its_site_Å": 0.06, "largest_move_of_a_host_atom_Å": 0.3, "the_cell's_moment_μB": 0, "highest_filled_orbital": {"eV": -0.28, "percent_on_the_guest": 13}, "lowest_empty_orbital": {"eV": 0.89, "percent_on_the_guest": 24}}, "-1": {"nearest_atoms_Å": {"Si": [2.23, 2.24, 2.24, 2.24]}, "guest_off_its_site_Å": 0.04, "largest_move_of_a_host_atom_Å": 0.26, "the_cell's_moment_μB": 1, "moment_on_the_guest_μB": 0.45, "highest_filled_orbital": {"eV": 0.12, "percent_on_the_guest": 18}, "lowest_empty_orbital": {"eV": 1.16, "percent_on_the_guest": 21}}}}, "DD-RSH-CAM": {"moments_and_shares": "Hirshfeld's and Voronoi's, in our DFT code", "nearest_atoms_of_the_replaced_atom_Å": {"Si": [2.39, 2.39, 2.4, 2.4]}, "by_charge": {"+1": {"is_settled": false, "nearest_atoms_Å": {"Si": [2.42, 2.42, 2.47, 2.48]}, "guest_off_its_site_Å": 0.13, "largest_move_of_a_host_atom_Å": 0.19, "the_cell's_moment_μB": 1, "moment_on_the_guest_μB": 1.64, "highest_filled_orbital": {"eV": -0.34, "percent_on_the_guest": 9}, "lowest_empty_orbital": {"eV": 0.44, "percent_on_the_guest": 12}}, "0": {"is_settled": false, "nearest_atoms_Å": {"Si": [2.37, 2.46, 2.47]}, "guest_off_its_site_Å": 0.08, "the_cell's_moment_μB": 2, "moment_on_the_guest_μB": 1.8, "highest_filled_orbital": {"eV": -0.11, "percent_on_the_guest": 13}, "lowest_empty_orbital": {"percent_on_the_guest": 9}}, "-1": {"is_settled": false, "nearest_atoms_Å": {"Si": [2.37, 2.4, 2.4, 2.4]}, "largest_move_of_a_host_atom_Å": 0.13, "the_cell's_moment_μB": 1, "moment_on_the_guest_μB": 1.65, "highest_filled_orbital": {"eV": -0.07, "percent_on_the_guest": 12}, "lowest_empty_orbital": {"eV": 0.83, "percent_on_the_guest": 10}}}}}, "structure": {"host": {"relaxed_in": "r²SCAN", "relaxed_by": "our DFT code", "cell": {"a": 3.886, "c": 5.493}, "sites": [["Ge", "1a", 0, 0, 0], ["Si", "1c", 0.5, 0.5, 0.5], ["Si", "2g", 0, 0.5, 0.2549]], "starting_structure": "an ordered model of a disordered alloy, made by putting other elements into a structure from the Materials Project or the Crystallography Open Database and relaxing it with the learned potential PET-OMat"}, "defect_in_r²SCAN": {"supercell_vectors_Å": [[-3.886, -7.771, -5.493], [3.886, -7.771, 5.493], [-7.771, 3.886, 5.493]], "the_16_nearest_atoms_from_the_guest_by_charge_Å": {"+1": [["Si", 1.69, 0.0, -1.48], ["Si", -1.74, 0.0, -1.43], ["Si", -0.05, 1.84, 1.34], ["Si", -0.05, -1.85, 1.34], ["Ge", 3.72, 0.0, -0.06], ["Ge", -3.8, 0.0, -0.06], ["Si", 1.9, 1.93, 2.68], ["Si", 1.9, -1.93, 2.69], ["Ge", -0.01, 3.84, -0.07], ["Ge", -0.05, -3.84, -0.08], ["Si", -1.98, -1.93, 2.69], ["Si", -1.98, 1.94, 2.69], ["Si", 1.88, 1.95, -2.84], ["Si", 1.88, -1.95, -2.84], ["Si", -1.93, 1.95, -2.81], ["Si", -1.93, -1.95, -2.82]], "0, not settled": [["Si", 1.64, -0.03, -1.51], ["Si", -1.7, -0.03, -1.45], ["Si", -0.06, 1.74, 1.43], ["Si", -0.06, -1.76, 1.41], ["Ge", 3.66, -0.02, -0.04], ["Ge", -0.01, 3.74, -0.02], ["Ge", -3.76, -0.03, -0.05], ["Ge", -0.06, -3.78, -0.01], ["Si", 1.89, 1.94, 2.75], ["Si", 1.88, -1.95, 2.75], ["Si", -1.99, 1.93, 2.75], ["Si", -1.99, -1.95, 2.75], ["Si", 1.88, 1.92, -2.85], ["Si", -1.95, 1.93, -2.8], ["Si", 1.89, -1.97, -2.85], ["Si", -1.95, -1.98, -2.8]], "-1": [["Si", 0.05, -1.7, 1.43], ["Si", -1.74, -0.01, -1.38], ["Si", 0.03, 1.69, 1.45], ["Si", 1.77, -0.03, -1.35], ["Ge", 0.03, 3.73, 0.02], ["Ge", 0.02, -3.76, 0.03], ["Ge", -3.77, -0.02, -0.03], ["Ge", 3.82, -0.01, -0.02], ["Si", -1.92, 1.91, -2.75], ["Si", 1.96, 1.89, -2.75], ["Si", -1.89, -1.93, 2.77], ["Si", -1.91, -1.94, -2.75], ["Si", -1.91, 1.92, 2.77], ["Si", 1.97, -1.94, -2.76], ["Si", 1.96, 1.93, 2.78], ["Si", 1.96, -1.95, 2.78]]}}}, "notes": {"on all the methods": ["Charges from +2 to −4 were calculated, in a supercell of 48 atoms whose images lie 10.3 Å apart. There, at one mean-value k-point, away from Γ, VASP relaxed 52 defect structures with PBEsol, and then, with r²SCAN, the best at each charge that the defect held. A relaxation stops, often at its first step in the second functional, once it is predicted to gain under 4 meV more in the first or 8 meV in the second (16 after its first step), and that gain is counted. One that runs out of steps may have up to 50 meV left. The size correction (after Kumagai and Oba) uses a static permittivity of 12.4. Of the structures in PBEsol, 16 began from random distortions, at charges of +1, 0, −1 and −2. Where PBEsol left other forms near the best there, the lowest few were relaxed in r²SCAN too. That stage found no clearly lower state that is counted.", "Only the nearest neighbours are listed, so longer bonds may be left out.", "Every value leaves out spin–orbit coupling, which in r²SCAN narrows the host's gap by 0.04 eV (7%).", "The host was relaxed with its symmetry kept. On a coarser k-mesh that both codes took, VASP's gap with the supercell's PAW files differs from our DFT code's in HSE06 by +0.010 eV (+1.1%), and in DD-RSH-CAM by +0.031 eV (+3.5%).", "DD-RSH-CAM's share of exact exchange comes from the electronic permittivity in r²SCAN, and wasn't made self-consistent. Fitted to the screening in the random-phase approximation on r²SCAN's bands, its inverse range is 1.23 Å⁻¹.", "The search can still miss a lower structure. In 91 settled defects of a random sample, twelve further random starting structures at each charge that they held lowered the least energy at some Fermi level by over 0.1 eV in 11, in r²SCAN's first supercell. The median of those falls was 0.4 eV (17% of the gap), and the largest 1.9 eV. Counting unstable charges too, 27 of 424 states fell by over 0.1 eV. This record's values include no such further random structures.", "To scale any error here, 0.1 eV is 11% of this crystal's gap in HSE06. The tests and other runs of ours that the methods' notes cite mostly used earlier builds of the programs."], "on r²SCAN": ["Aligned by the mean electrostatic potential, HSE06's valence-band top lies 0.23 eV below r²SCAN's, and its conduction-band bottom 0.12 eV above r²SCAN's, whose gap is 0.57 eV with the supercell's settings. Unless it is said below, a deep level stays put while those edges move, so its depth changes by that edge's shift.", "With r²SCAN, VASP also relaxed the states that are stable or nearly so in a larger supercell, of 96 atoms whose images lie 13.5 Å apart, and corrected them likewise. That changed their energies by +0.20 eV at +1, +0.26 eV at 0, +0.28 eV at −1 and +0.20 eV at −2. In that cell they and the perfect crystal were last relaxed with four k-points in place of one, which by itself changed their energies by up to 0.15 eV. The results include those changes, while the structures and the relaxation that follows a capture are the first cell's. Any other charge takes the change of the nearest one that was repeated. Counting from the valence-band top, the first cell alone gave (+1/0) at 0.06 eV; (0/−1) at 0.66 eV. A still larger cell might move the formation energy by up to as much again, either way.", "At a charge of −1, with one unpaired electron and 48% of the atoms' spin on one Ni, it has 4 Si at 2.22 Å, where Ge had 4 Si at 2.39 Å. At a charge of 0, it has 4 Si at 2.23 to 2.26 Å, where Ge had 4 Si at 2.39 Å. At a charge of +1, with one unpaired electron and 48% of the atoms' spin on one Ni, it has 4 Si at 2.25 to 2.28 Å, where Ge had 4 Si at 2.39 Å.", "These energies put the crystal 8 meV per atom above its competing phases of other formulas, which is within the functional's error, so it is taken as level with them, which narrows the chemical potentials' range or fixes them.", "At a charge of −1 the defect can capture a hole from the valence-band top, which frees 0.68 eV. The atoms then move, by 1.6 amu^½ Å in mass-weighted distance, and give 0.12 eV to phonons, so the emission peaks at 0.55 eV. By the forces that set off that motion, the phonons' mean energy is 31 meV, and so the Huang–Rhys factor is 4.0. That makes the band 0.14 eV wide at half its height in the cold, and 0.20 eV at 300 K. The two states' parabolas cross 0.62 eV up, which is the classical barrier to capture without light. Any error in HSE06's gap passes into these energies. Stiff modes rule the phonons' mean energy, so the Huang–Rhys factor is a lower bound. This isn't the light of a transition within Ni's own d or f shells, which wasn't calculated. In our tests of an earlier version of this method in GaN, emission peaks were 0.15 to 0.9 eV too low, or 4 to 26% of its gap.", "Where Ni has a partly filled d or f shell, its levels are less sure, since r²SCAN misplaces such a shell. The spin isn't settled, since in the first supercell, with two unpaired electrons the charge of 0 lies only about 0.11 eV higher than with none.", "These numbers aren't settled, and are only for information. With the Fermi level at the valence-band top, the formation energy came out at 3.21 eV at a charge of +2.", "With the Fermi level at the valence-band top, the formation energy is 8.18 eV at a charge of −4. By these runs that charge is never stable, and in a larger cell the defect may not keep it.", "The level (+1/0) lies inside r²SCAN's own valence band, and would leave the gap if it moved with that edge to HSE06's.", "The chemical potentials rest on energies at 0 K in r²SCAN, by our DFT code, of the elements, the host and any competing phases, each relaxed within its symmetry and searched for lower magnetic states in small cells. Those phases were picked from lists of known and predicted crystals by earlier calculations and learned potentials' estimates, so one may have been missed. Unmeasured cells that seem to be only the host with a little of the guest weren't counted."], "on HSE06": ["Our DFT code then relaxed the perfect cell and 13 of the defect's structures in HSE06, on the same lattice. The perfect cell's atoms hardly moved. The valence-band top and the gap of 0.91 eV are HSE06's by our DFT code for the crystal's own cell, whose atoms were relaxed likewise, but on a k-mesh and with its symmetry kept. That narrowed the gap by 0.01 eV.", "At each structure's end our DFT code searched for a lower electronic state, with the net spin free. The atoms were held in that search, so it can miss a state that is lower only once they have moved. For the states that count it found none more than 0.03 eV lower.", "At a charge of 0 the defect was also relaxed from the structure and spin that it has in DD-RSH-CAM, which gave no clearly lower state that it holds tightly. At a charge of −1 the defect was also relaxed from the structure and spin that it has in DD-RSH-CAM, which gave no clearly lower state that it holds tightly. At a charge of −2 the defect was also relaxed from the structure and spin that it has in DD-RSH-CAM, which gave no clearly lower state that it holds tightly.", "With r²SCAN, VASP also relaxed the states that are stable or nearly so in a larger supercell, of 96 atoms whose images lie 13.5 Å apart, and corrected them likewise. That changed their energies by +0.20 eV at +1, +0.26 eV at 0, +0.28 eV at −1 and +0.20 eV at −2. In that cell they and the perfect crystal were last relaxed with four k-points in place of one, which by itself changed their energies by up to 0.15 eV. HSE06 wasn't run in that cell, and its energies at those charges are given the same changes. Any other charge takes the change of the nearest one that was repeated.", "As the Fermi level rises through the gap, the defect's charge goes from 0 to −1. (0/−1) lies 0.62 eV above the valence-band top and 0.30 eV below the conduction-band bottom. No positive state was found to be stable in the gap (though the crossing (+1/0) lies only 0.03 eV inside the valence band).", "Counting from the valence-band top, the study from r²SCAN's energies, in HSE06's gap of 0.92 eV on r²SCAN's structure, has (+1/0) at 0.12 eV; (0/−1) at 0.68 eV.", "At a charge of −1, with one unpaired electron and 45% of the atoms' spin on one Ni, it has 4 Si at 2.24 Å, where Ge had 4 Si at 2.39 Å. At a charge of 0, it has 4 Si at 2.24 to 2.27 Å, where Ge had 4 Si at 2.39 Å.", "The defect's own relaxation in HSE06 gained 0.02 eV at +2, 0.01 eV at +1, 0.01 eV at 0, 0.02 eV at −1, 0.01 eV at −2, 0.01 eV at −3 and 0.03 eV at −4.", "At a charge of −1 the defect can capture a hole from the valence-band top, which frees 0.62 eV. The atoms then move, by 2.0 amu^½ Å in mass-weighted distance, and give 0.16 eV to phonons, so the emission peaks at 0.46 eV. By the forces that set off that motion, the phonons' mean energy is 31 meV, and so the Huang–Rhys factor is 5.2. That makes the band 0.16 eV wide at half its height in the cold, and 0.22 eV at 300 K. The two states' parabolas cross 0.33 eV up, which is the classical barrier to capture without light. Any error in HSE06's gap passes into these energies. Stiff modes rule the phonons' mean energy, so the Huang–Rhys factor is a lower bound. This isn't the light of a transition within Ni's own d or f shells, which wasn't calculated. This hybrid's light, as it's calculated here, wasn't checked against measurement.", "Where Ni has a partly filled d or f shell, its levels are less sure, since its starting structures and spins come from semilocal functionals, and a hybrid too can misplace such a shell."], "on DD-RSH-CAM": ["Our DFT code then relaxed the perfect cell and 15 of the defect's structures in DD-RSH-CAM, on the same lattice. The perfect cell's atoms hardly moved. The valence-band top and the gap of 0.86 eV are DD-RSH-CAM's by our DFT code for the crystal's own cell, whose atoms were relaxed likewise, but on a k-mesh and with its symmetry kept. That narrowed the gap by 0.03 eV. DD-RSH-CAM's share of exact exchange falls from 100% at short range to 8% at long range, which is the inverse of the crystal's electronic permittivity, and is half way between at 0.4 Å.", "A carrier is widely spread in the hybrid. In so small a cell such a hole's exchange with itself and the size correction tend to make its level too deep, and it may really be shallow. The levels beside a charge of +1 aren't settled.", "At each structure's end our DFT code searched for a lower electronic state, with the net spin free. The atoms were held in that search, so it can miss a state that is lower only once they have moved. At a charge of +2 the state that counts is that search's, with opposed moments and no net spin, and lies 1.23 eV below the state with no net spin from which the search began, which is part of its gain on relaxing. At a charge of −2 the state that counts is that search's, with two unpaired electrons, and lies 1.40 eV below the state with no net spin from which the search began, which is part of its gain on relaxing. At a charge of −4 it found a state 0.48 eV lower, with a net moment of 0.0 μB, which isn't counted, since a carrier is in a band or a wide orbital there, which gains too much by exchange with itself in so small a cell.", "At a charge of +2 the defect was also relaxed from the structure and spin that it has in HSE06, which gave no clearly lower state that it holds tightly. At a charge of +1 the defect was also relaxed from the structure and spin that it has in HSE06, which gave no clearly lower state that it holds tightly. At a charge of 0 the defect was also relaxed from the structure and spin that it has in HSE06, which gave no clearly lower state that it holds tightly. At a charge of −1 the defect was also relaxed from the structure and spin that it has in HSE06, which gave no clearly lower state that it holds tightly. At a charge of −2 the defect was also relaxed from the structure and spin that it has in HSE06, which gave no clearly lower state that it holds tightly.", "With r²SCAN, VASP also relaxed the states that are stable or nearly so in a larger supercell, of 96 atoms whose images lie 13.5 Å apart, and corrected them likewise. That changed their energies by +0.20 eV at +1, +0.26 eV at 0, +0.28 eV at −1 and +0.20 eV at −2. In that cell they and the perfect crystal were last relaxed with four k-points in place of one, which by itself changed their energies by up to 0.15 eV. DD-RSH-CAM wasn't run in that cell, and its energies at those charges are given the same changes. Any other charge takes the change of the nearest one that was repeated.", "As the Fermi level rises through the gap, the defect's charge seems to go from +1 to 0, then −1. (+1/0) isn't settled, and came out 0.11 eV above the valence-band top and 0.76 eV below the conduction-band bottom. (0/−1) lies 0.41 eV above the valence-band top and 0.46 eV below the conduction-band bottom.", "Counting from the valence-band top, the study from r²SCAN's energies, in HSE06's gap of 0.9 eV, has (+1/0) at 0.12 eV; (0/−1) at 0.68 eV. That puts (+1/0) 0.80 eV and (0/−1) 0.25 eV below HSE06's conduction-band bottom.", "At a charge of −1, with one unpaired electron and 71% of the atoms' spin on one Ni, it has 4 Si at 2.37 to 2.40 Å, where Ge had 4 Si at 2.39 Å. At a charge of 0, with two unpaired electrons and 88% of the atoms' spin on one Ni, it has 4 Si at 2.37 to 2.47 Å, where Ge had 4 Si at 2.39 Å. At a charge of +1, with one unpaired electron and 70% of the atoms' spin on one Ni, it has 4 Si at 2.42 to 2.48 Å, where Ge had 4 Si at 2.39 Å.", "The defect's own relaxation in DD-RSH-CAM gained 1.25 eV at +2, 0.53 eV at +1, 0.57 eV at 0, 0.62 eV at −1, 1.44 eV at −2, 0.25 eV at −3 and 0.02 eV at −4. At a charge of +1 a carrier has a wide orbital, which in so small a cell gains up to 0.16 eV too much by exchange with itself, so it may be bound that much less.", "At a charge of 0 the defect can capture an electron from the conduction-band bottom, which frees 0.46 eV. The atoms then move, by 1.6 amu^½ Å in mass-weighted distance, and give 0.14 eV to phonons, so the emission peaks at 0.31 eV. By the forces that set off that motion, the phonons' mean energy is 30 meV, and so the Huang–Rhys factor is 4.8. That makes the band 0.16 eV wide at half its height in the cold, and 0.21 eV at 300 K. The two states' parabolas cross 0.17 eV up, which is the classical barrier to capture without light. Any error in DD-RSH-CAM's gap passes into these energies. Stiff modes rule the phonons' mean energy, so the Huang–Rhys factor is a lower bound. This isn't the light of a transition within Ni's own d or f shells, which wasn't calculated. This hybrid's light, as it's calculated here, wasn't checked against measurement. This capture's relaxation rests on one k-point in the first supercell, and has no usable check on more. ", "Where Ni has a partly filled d or f shell, its levels are less sure, since its starting structures and spins come from semilocal functionals, and a hybrid too can misplace such a shell."]}, "run_times": ["HSE06 single point, with a search for lower states, in our DFT code, 2 runs (48 atoms): 111 to 242 s each on 8 vCPUs (Intel Xeon).", "HSE06 relaxation, with a search for lower states, in our DFT code, 15 runs (48 atoms): 58 to 1,648 s each on 8 vCPUs (AMD EPYC, Intel Xeon).", "HSE06 band edges of the host in our DFT code, 2 runs (4 atoms): 7 to 11 s each on 16 vCPUs (AMD EPYC, Intel Xeon).", "HSE06 relaxation of the host's own cell in our DFT code (4 atoms): 11 s on 8 vCPUs (Intel Xeon).", "DD-RSH-CAM single point, with a search for lower states, in our DFT code, 2 runs (48 atoms): 125 to 2,039 s each on 8 vCPUs (AMD EPYC, Intel Xeon).", "DD-RSH-CAM relaxation, with a search for lower states, in our DFT code, 17 runs (48 atoms): 56 to 4,956 s each on 8 vCPUs (AMD EPYC, Intel Xeon).", "DD-RSH-CAM band edges of the host in our DFT code, 2 runs (4 atoms): 9 to 14 s each on 16 vCPUs (AMD EPYC, Intel Xeon).", "DD-RSH-CAM relaxation of the host's own cell in our DFT code (4 atoms): 11 s on 8 vCPUs (AMD EPYC).", "HSE06 single point of a reference in our DFT code, 2 runs (1 to 2 atoms): 18 to 94 s each on 8 vCPUs (AMD EPYC).", "r²SCAN single point, with a search for lower states, in our DFT code, 4 runs (48 atoms): 27 to 100 s each on 8 vCPUs (AMD EPYC, Intel Xeon).", "r²SCAN single point of a reference in our DFT code, 2 runs (1 to 2 atoms): 3 to 4 s each on 8 vCPUs (AMD EPYC).", "G₀W₀ of the host in our DFT code (4 atoms): 21 s on 16 vCPUs (Intel Xeon).", "G₀W₀ of a doped supercell in our DFT code (48 atoms): 85 s on 16 vCPUs (Intel Xeon)."]}